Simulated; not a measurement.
{"formula": "CsPd2Te3", "space_group": "P-3m1", "property": "band gap", "method": {"name": "HSE06, without phonons or spin–orbit coupling, but for the values that name the coupling", "program": "dft", "known_error": "In our tests on nine compounds of Pd, Pt or Ir without moments, none an oxide, fluoride or chloride, HSE06 missed the measured gap by 0.3 eV on average, either way."}, "notes": ["HSE06's band edges were sought on its k-mesh, at points where the ground state's bands lie at or near their edges, and where its own levels pointed to a narrower gap. So a place that symmetry doesn't fix is usually taken from those bands, and is only rough.", "The change that spin–orbit coupling makes to the gap is from HSE06 made self-consistent with it.", "Coordinates of k are in the reciprocal axes of the conventional cell."], "caution": "The crystal's structure or ground state is in some doubt; see the notes after the results.", "values": {"band_gap_eV": 0.75, "gap_type": "indirect", "valence_top_at": "K", "conduction_bottom_at": "near k = (0.5, 0, 0.25)", "least_direct_gap_eV": 1.01, "least_direct_gap_at": "near k = (0.46, 0, 0.17)", "band_gap_with_spin_orbit_eV": 0.73, "least_direct_gap_with_spin_orbit_eV": 0.79}, "structure": {"cell": {"a": 7.924, "c": 7.253}, "sites": [["Cs", "2d", "1/3", "2/3", 0.3712], ["Pd", "1a", 0, 0, 0], ["Pd", "3e", 0.5, 0, 0], ["Te", "6i", 0.17, 0.83, 0.8158]], "relaxed_in": "r²SCAN+rVV10", "starting_structure": "a calculated one, made by putting other elements into a structure from the Materials Project or the Crystallography Open Database and relaxing it with the learned potential PET-OMat"}, "ground_state": {"method": "r²SCAN+rVV10", "program": "dft", "energy_above_hull_meV_per_atom": 23, "band_gap_eV": 0.52, "band_gap_with_spin_orbit_eV": 0.52, "magnetic_order": "none"}, "notes_on_the_results": {"notes": ["The remaining notes are on the crystal's structure and ground state.", "Another structure of this formula, one from Alexandria in space group R-3m, lies 11 meV per atom below the crystal."]}, "run_times": {"this_property": ["HSE06 single point with band energies, 2 runs (12 atoms): 36 s (18 k-points, bands at 2 k-points) and 45 s (48 k-points, bands at 1 k-point) on 16 vCPUs (Intel Xeon).", "HSE06 single point (12 atoms, 48 k-points): 42 s on 16 vCPUs (Intel Xeon).", "HSE06+SOC single point with band energies (12 atoms, 18 k-points, bands at 2 k-points): 2.1 min on 32 vCPUs (Intel Xeon).", "Together these used 99 vCPU-minutes."]}}